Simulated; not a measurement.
{"formula": "Ba4B2ON4", "space_group": "Cmce", "property": "point defect", "of": {"defect": "C on O's site"}, "method": {"name": "HSE06 supercell at one k-point, with the atoms held where r²SCAN left them after a search in PBEsol, and corrected for its size", "program": "VASP 6.6.1, with our DFT code for the band gap and the permittivities, and pydefect 0.10.1 for the correction"}, "notes": ["Charges from +4 to −2 were calculated, in a supercell of 66 atoms whose images lie 10.3 Å apart. There, at one mean-value k-point, away from Γ, VASP relaxed 27 defect structures with PBEsol, and then, with r²SCAN, the best at each charge that the defect held. A relaxation stops, often at its first step in the second functional, once it is predicted to gain under 4 meV more in the first or 8 meV in the second, and that gain is counted. One that runs out of steps may have up to 50 meV left. The size correction (after Kumagai and Oba) uses a static permittivity of 16.3 to 18.0 by axis.", "The remaining notes are on the crystal's structure and ground state.", "The gap in r²SCAN is typically 20 to 30% too narrow, by our tests."], "caution": "Some of these results are doubtful; see the notes after them.", "values": {"host_band_gap_eV": 4.0, "stable_charges": null, "transition_levels": [{"charges": "+4/+3", "above_valence_band_eV": 1.29, "below_conduction_band_eV": 2.72}, {"charges": "+3/0", "above_valence_band_eV": null, "below_conduction_band_eV": null}, {"charges": "0/-1", "above_valence_band_eV": 2.45, "below_conduction_band_eV": 1.55}, {"charges": "-1/-2", "above_valence_band_eV": 3.27, "below_conduction_band_eV": 0.74}]}, "structure": {"cell": {"a": 15.813, "b": 7.295, "c": 7.323}, "sites": [["Ba", "8d", 0.1741, 0, 0], ["Ba", "8f", 0, 0.1936, 0.3065], ["B", "8d", 0.3623, 0, 0], ["O", "4a", 0, 0, 0], ["N", "16g", 0.1342, 0.13, 0.6289]], "relaxed_in": "r²SCAN", "starting_structure": "a measured one from the Crystallography Open Database"}, "ground_state": {"method": "r²SCAN", "program": "our DFT code", "energy_above_hull_meV_per_atom": 0, "magnetic_order": "none"}, "notes_on_the_results": {"notes": ["VASP then ran HSE06 on eight of the defect's structures and on the perfect cell, with the atoms held. Those are the states that were stable in r²SCAN or might become so, and the hybrid hasn't tested any other charge. The valence-band top is the perfect cell's highest level, moved by r²SCAN's step from its k-point to the true top, and the gap of 4.0 eV is HSE06's by our DFT code.", "The study in r²SCAN has these doubts. The closed shell at a charge of +2 came out unstable beside a stable open one, from whose structure it wasn't started. So a lower form or spin of it may have been missed, and its energy and levels aren't settled. The hybrid ran only on its structures, so a level beside a charge of +2 isn't settled here either.", "As the Fermi level rises through the gap, the defect's charge seems to go from +4 to +3, then 0, then −1, then −2. (+4/+3) lies 1.29 eV above the valence-band top and 2.72 eV below the conduction-band bottom. (+3/0) isn't settled, and came out 1.74 eV above the valence-band top and 2.26 eV below the conduction-band bottom. It takes more than one electron at once (negative U), and there the charge +2 lies 0.83 eV higher and +1 lies 0.24 eV higher. (0/−1) lies 2.45 eV above the valence-band top and 1.55 eV below the conduction-band bottom. (−1/−2) lies 3.27 eV above the valence-band top and 0.74 eV below the conduction-band bottom.", "Counting from the valence-band top, the study from r²SCAN's energies, in the same gap, has (+4/+3) at 1.27 eV; (+3/+1) at 1.53 eV; (+1/0) at 1.60 eV; (0/−1) at 2.49 eV; (−1/−2) at 3.26 eV. Not all of that study's levels are settled.", "At a charge of −2, it has 6 Ba at 2.66 to 2.70 Å, where O had 6 Ba at 2.65 to 2.75 Å. At a charge of −1, with one unpaired electron and 62% of the atoms' spin on one C, it has 6 Ba at 2.58 to 2.80 Å, where O had 6 Ba at 2.65 to 2.75 Å. At a charge of 0, with two unpaired electrons and 68% of the atoms' spin on one C, it has 6 Ba at 2.70 to 2.90 Å, where O had 6 Ba at 2.65 to 2.75 Å. At a charge of +3, with one unpaired electron and 40% of the atoms' spin on two Ba, it has 1 O at 1.32 Å, 1 N at 1.34 Å and 2 Ba at 2.79 Å, where O had 6 Ba at 2.65 to 2.75 Å (of which 4 Ba are now 3.25 to 5.62 Å away), and lies 3.2 Å off the site, and one O atom has moved 2.5 Å off its site. At a charge of +4, it has 1 O at 1.32 Å, 1 N at 1.34 Å and 2 Ba at 2.76 to 2.84 Å, where O had 6 Ba at 2.65 to 2.75 Å (of which 4 Ba are now 3.12 to 5.52 Å away), and lies 3.1 Å off the site, and one O atom has moved 2.4 Å off its site.", "No charge more positive than +4 was calculated, though it may reach one, so a level may be missing. Each charge's spin was chosen at a k-point that splits degenerate levels, and in PBEsol unless another came close there, so a higher one may be the true one. At a charge of +3 and +4 it has moved so far that it is really an interstitial beside a vacancy. Only the nearest neighbours are listed, so longer bonds may be left out.", "HSE06 often makes so wide a gap too narrow, by a few tenths of an eV or, in the widest, by over 2 eV, so levels may lie further from one edge or both than is given, and one just inside the true gap may be missed."], "on_the_method": {"known_error": "Only two deep acceptors' levels were checked, which were 0.06 and 0.13 eV deeper than measured."}}, "run_times": {"this_property": ["Our DFT code, r²SCAN single point (22 atoms, 36 k-points): 8 s on 4 vCPUs (AMD EPYC).", "Our DFT code, HSE06 single point with band energies, 2 runs (22 atoms, 3×3×3 k-mesh): 55 s (bands at 1 k-point) and 2.9 min (bands at 2 k-points) on 16 vCPUs.", "Our DFT code, r²SCAN single point with band energies (22 atoms, 48 k-points, bands at 4 k-points): 15 s on 4 vCPUs (AMD EPYC).", "Our DFT code, r²SCAN DFPT Γ-point phonons, permittivity and Born charges with their ground state (22 atoms, 36 k-points, further k-points of its own for the field's response): 55 s on 16 vCPUs (AMD EPYC).", "pydefect, finite-size charge corrections, 45 runs: 1 to 6 s each on 4 vCPUs, summing to 2.0 min.", "Its runs, timed or not, include those on the perfect crystal, and the semilocal search for the defect's structures."]}}